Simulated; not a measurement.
{"formula": "AgCl", "space_group": "Fm-3m", "property": "the elastic constants, and the bulk, shear and Young's moduli", "method": {"name": "small strains, starting from the crystal as relaxed in r²SCAN", "program": "VASP 6.6.1", "run_in": "r²SCAN", "as_run": ["VASP strained the relaxed crystal, in r²SCAN."], "in_general": "The cell is strained slightly along each independent direction, its atoms are relaxed, and the elastic constants are read from the stresses, in the ground state's own method and magnetic order. The moduli are Hill's means for a dense polycrystal at 0 K. They say how a perfect crystal gives at first, and nothing of when it yields or breaks. Our DFT code, VASP or ABINIT gives the forces and stresses, and our own scripts fit the constants to them. Outside our DFT code they also relax the atoms, and they correct VASP's stress for its cutoff."}, "notes": ["VASP strained the relaxed crystal, in r²SCAN."], "structure": {"cell": {"a": 5.546}, "sites": [["Ag", "4a", 0, 0, 0], ["Cl", "4b", 0.5, 0.5, 0.5]], "relaxed_in": "r²SCAN", "starting_structure": "a measured one from the Crystallography Open Database"}, "values": {"bulk_modulus_in_GPa": 51, "shear_modulus_in_GPa": 8, "Young's_modulus_in_GPa": 24}, "notes_on_the_results": {"notes": ["Elastic constants in GPa (atoms relaxed under strains of about 1%): C₁₁ = 71.1, C₁₂ = 41.4, C₄₄ = 5.7.", "A polycrystal, by Hill's mean: bulk modulus 51.3 GPa, shear modulus 8.5 GPa, Young's modulus 24.1 GPa, Poisson's ratio 0.42."]}, "run_times": {"this_calculation": ["The learned potential PET-OMat, finite-difference Hessian to precondition DFT's relaxation, 2 runs (2 atoms): 1 s each on 4 vCPUs (AMD EPYC).", "VASP, r²SCAN relaxation in a fixed cell for the elastic constants, 2 runs (2 atoms, 432 k-points, 1 step): 30 to 34 s each on 4 vCPUs (AMD EPYC).", "Together these used 4.4 vCPU-minutes."]}}